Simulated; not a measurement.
{"formula": "Na2Cu2S3", "space_group": "C2/m", "property": "band gap", "method": {"name": "HSE06, without phonons or spin–orbit coupling", "program": "dft", "known_error": "In our tests HSE06 closed several narrow gaps, of up to 0.3 eV, and an optical one of 0.75 eV. A zero can also be false where the real crystal has a lower symmetry."}, "notes": ["The calculation keeps the crystal's symmetry, so it could miss a gap that needs orbitals or charges to order, or atoms to pair."], "values": {"band_gap_eV": 0.0}, "structure": {"cell": {"a": 14.978, "b": 3.823, "c": 10.699, "beta": 124.83}, "sites": [["Na", "4i", 0.123, 0, 0.4695], ["Na", "4i", 0.2334, 0, 0.837], ["Cu", "4i", 0.0869, 0, 0.1516], ["Cu", "4i", 0.4664, 0, 0.1921], ["S", "4i", 0.1065, 0, 0.9526], ["S", "4i", 0.3473, 0, 0.7048], ["S", "4i", 0.435, 0, 0.3806]], "relaxed_in": "r²SCAN", "starting_structure": "a calculated one from the Alexandria database"}, "ground_state": {"method": "r²SCAN", "program": "dft", "energy_above_hull_meV_per_atom": 23, "band_gap_eV": 0.0, "magnetic_order": "none"}, "run_times": {"this_property": ["HSE06 single point with band energies (14 atoms, 81 k-points, bands at 11 k-points): 47 s on 16 vCPUs (Intel Xeon).", "HSE06 single point (14 atoms, 81 k-points): 23 s on 16 vCPUs (AMD EPYC).", "Together these used 19 vCPU-minutes."]}}